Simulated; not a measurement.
{"formula": "Pr2Ru3Ge5", "space_group": "Ibam", "property": "Mössbauer parameters", "of": {"nucleus": "99Ru"}, "method": {"name": "r²SCAN", "program": "our DFT code", "known_error": "In our tests its isomer shifts missed 11 measured ones by 0.06 mm/s on average, of a range of 1.9."}, "notes": ["The parameters are for atoms at rest. Velocities are for the γ ray of 89.4 keV. The coupling is eQVzz, for the excited level's tabulated quadrupole moment Q of +231 mb (Stone, IAEA, INDC(NDS)-0833, 2021). A site's number counts its element's sites in the structure's order.", "The isomer shift is against Ru metal, from the density at the nucleus by a straight line that is fitted to the measured shifts of 11 sites. Four of those are complex ions, which we calculated in salts of our own choice. We haven't compared this nucleus's calculated couplings with measured ones. Any hyperfine field from the 4f moments of Pr is left out.", "The remaining notes are on the crystal's structure and ground state.", "Pr is calculated as trivalent, with its 4f electrons held in the core, so their moment and levels are left out. Its PAW file is pslibrary's, regenerated with an added f projector that was set by agreement with VASP."], "values": {"sites": {"Ru1": {"isomer_shift_mm_per_s": -0.53, "quadrupole_coupling_mm_per_s": 0.48, "Vzz_1e21_V_per_m2": 6.19, "asymmetry": 0.5, "Vzz_axis": "along b (towards a neighbouring Ge)"}, "Ru2": {"isomer_shift_mm_per_s": -0.43, "quadrupole_coupling_mm_per_s": -0.33, "Vzz_1e21_V_per_m2": -4.2, "asymmetry": 0.58, "Vzz_axis": "towards a neighbouring Ge"}}, "mean_isomer_shift_mm_per_s": -0.46}, "structure": {"cell": {"a": 9.985, "b": 12.491, "c": 5.887}, "sites": [["Pr", "8j", 0.2315, 0.364, 0], ["Ru", "4a", 0, 0, 0.25], ["Ru", "8j", 0.094, 0.6452, 0], ["Ge", "4b", 0.5, 0, 0.25], ["Ge", "8g", 0, 0.2111, 0.25], ["Ge", "8j", 0.1689, 0.092, 0]], "relaxed_in": "r²SCAN", "starting_structure": "a calculated one from the Materials Project"}, "ground_state": {"method": "r²SCAN", "program": "our DFT code", "energy_above_hull_meV_per_atom": 0, "magnetic_order_without_4f_moments": "none"}, "notes_on_the_results": {"notes": ["By Löwdin's projections, Ru1's d orbitals hold 7.46 electrons, and dxy + dx²−y² − (dxz + dyz)/2 − dz² is +0.11, with z along the axis of Vzz; Ru2's d orbitals hold 7.52 electrons, and dxy + dx²−y² − (dxz + dyz)/2 − dz² is −0.15, with z along the axis of Vzz. These counts move charge from anions to cations, so they compare only between sites with like neighbours, and to about 0.03 electron. A positive imbalance makes Vzz more positive, but uneven p orbitals, which aren't counted, often outweigh it."]}, "run_times": {"this_property": ["Our DFT code, r²SCAN single point with electric field gradients, 2 runs (20 atoms): 23 s (288 k-points) and 35 s (540 k-points) on 16 vCPUs (AMD EPYC).", "Our DFT code, r²SCAN single point (20 atoms, 288 k-points): 34 s on 16 vCPUs (AMD EPYC).", "Together these used 25 vCPU-minutes."]}}